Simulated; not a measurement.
{"formula": "Y5ZnBi2", "space_group": "Pnma", "property": "electric field gradients and quadrupole couplings", "method": {"name": "r²SCAN+rVV10", "program": "dft", "known_error": "In our tests on 74 crystals, none a known magnet or with a U, 83 quadrupole couplings lay typically 10% from the measured ones, but small ones can be far off, and in four salts with nearly degenerate d orbitals Fe's Mössbauer splittings were mostly 1.6 to 3 times too large."}, "notes": ["The gradients are for atoms at rest. Vzz is the tensor's principal value of largest size. A coupling is the size of eQVzz/h, for the isotope's tabulated quadrupole moment Q (Stone, IAEA, INDC(NDS)-0833, 2021, and for Bi arXiv:2503.19488). A site's number counts its element's sites in the structure's order. The gradients are calculated with harder PAW data than usual, which can change the gradients at elements other than Bi by about a tenth.", "Spin–orbit coupling is left out, which can move the gradients at and beside Bi. In our tests it moved some heavy elements' by next to nothing, and Bi's in Bi₂Se₃ by over half.", "The gradients are those of the magnetic state, whose order, uneven filling of the orbitals or slight distortion can give a site a gradient or an asymmetry that the structure's symmetry forbids. Where it makes a site's atoms differ, the largest is given. An NQR line leaves out the hyperfine field of that order, which would split it.", "The remaining notes are on the crystal's structure and ground state.", "r²SCAN+rVV10 can give a metal moments that are too large, or that the real one lacks, and can choose the wrong order."], "caution": "Some of these results are doubtful; see the notes after them.", "structure": {"cell": {"a": 12.114, "b": 9.205, "c": 8.085}, "sites": [["Y", "4c", 0.0004, 0.25, 0.0382], ["Y", "4c", 0.2129, 0.25, 0.3346], ["Y", "4c", 0.2989, 0.25, 0.8605], ["Y", "8d", 0.0652, 0.0482, 0.6814], ["Zn", "4c", 0.4786, 0.25, 0.0923], ["Bi", "8d", 0.1735, 0.5072, 0.0659]], "relaxed_in": "r²SCAN+rVV10", "starting_structure": "a guess, made by putting other elements into another crystal's structure, and relaxing or resizing it with learned potentials"}, "values": {"sites": {"Y1": {"Vzz_1e21_V_per_m2": -5.44, "asymmetry": 0.44}, "Y2": {"Vzz_1e21_V_per_m2": -5.02, "asymmetry": 0.02}, "Y3": {"Vzz_1e21_V_per_m2": -5.97, "asymmetry": 0.23}, "Y4": {"Vzz_1e21_V_per_m2": -7.47, "asymmetry": 0.7}, "Zn": {"Vzz_1e21_V_per_m2": 2.02, "asymmetry": 0.22, "isotope": "67Zn", "quadrupole_coupling_size_MHz": 5.95, "highest_NQR_line_MHz": 1.77}, "Bi": {"Vzz_1e21_V_per_m2": 10.1, "asymmetry": 0.78, "Vzz_axis": "at 84° to its shortest bond (to Y)", "isotope": "209Bi", "quadrupole_coupling_size_MHz": 103, "highest_NQR_line_MHz": 16.2}}}, "ground_state": {"method": "r²SCAN+rVV10", "program": "dft", "energy_above_hull_meV_per_atom": 0, "magnetic_order": "ferromagnetic", "kind_of_order_is_decided_in_this_method": false}, "notes_on_the_results": {"notes": ["By Löwdin's projections, Bi's p orbital along the axis of Vzz holds 1.29 electrons, and the two across it 1.31 each on average. These counts move charge from anions to cations, so they compare only between sites with like neighbours, and to about 0.03 electron. In our tests an imbalance of under 0.2 electron followed the gradient poorly.", "At Y1, Y2, Y3, Y4 and Zn, a coarser mesh of k-points may change the gradient by up to a quarter, or by 0.04 × 10²¹ V/m² where it is small."]}, "run_times": {"this_property": ["r²SCAN+rVV10 single point with electric field gradients, 2 runs (32 atoms, spin-polarised, 800 eV cutoff): 12 min (72 k-points) and 20 min (120 k-points) on 16 vCPUs (Intel Xeon).", "r²SCAN+rVV10 single point (32 atoms, 96 k-points, spin-polarised): 6.9 min on 16 vCPUs (Intel Xeon).", "Together these used 10 vCPU-hours."]}}